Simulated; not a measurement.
{"material": "amorphous Zr₀.₈Sr₀.₂O₁.₈ on GaN", "family": "amorphous insulators on GaN and silicon carbide", "design": {"channel": "GaN", "host": "Zr", "guest": "Sr", "share": 0.2, "nitrogen": 0}, "what": "band alignment of amorphous Zr₀.₈Sr₀.₂O₁.₈ on GaN(0001)", "method": "The line-up is the mean of 10 stacks in r²SCAN, and the insulator's edges are the median of 6 vibrating cells in dielectric-dependent PBE0. All were quenched with the learned potential PET-MAD. The channel's edges are HSE06's, with spin–orbit coupling. The code is our DFT code, but for the channel's lattice and spin–orbit shift and the permittivity, which are VASP's. The interfaces are abrupt, with no interlayer. A stack has a gap if r²SCAN gives it over 0.3 eV at its one k-point. The others are averaged in, and the barriers are unsound if they are the majority. The optical permittivity is from r²SCAN in VASP.", "check_against_measurements": {"summary": "Barriers for holes were compared with 18 photoemission values from three groups, mostly of simple oxides on GaN. A change of insulator within one group's values was 0.63 eV off, against 1.03 eV for predicting no change, but among the metal oxides alone it was hardly better than predicting no change. Barriers for electrons failed the same check (1.6 eV off, no better than no change), and oxynitrides, the interface's own dipole and the other properties are unchecked.", "properties": {"barrier for holes": {"bar": "missed, with an error in a change of 0.63 eV, where 0.5 was allowed and predicting no change gives 1.03", "least_change_taken_as_resolved": "0.65 eV"}}, "failed": {"barrier for electrons": "an error in a change of 1.63 eV, against a bar of 0.50 and 1.60 for predicting no change"}}, "known_limit": "Against 12 measured cases on GaN and SiC, ten of this method's conduction edges were within about 0.8 eV, as often high as low. MgO's was about 3 eV too low, and that of an oxide of Al and Ti 1.5 eV too high. So a change in the barrier for electrons between insulators was no better than predicting none.", "caveats": ["By our own rule, a cell is partly crystallised if its cations' strongest Bragg peak is over half a perfect crystal's. Glassy ones have 0.15 to 0.4 of it, and some lie between.", "The hybrid's gaps of these glasses can miss those of real films by about 2 eV either way. Silica's is 9.9 eV against a measured 8.9 (Afanas'ev and Stesmans, 2000), and MgO's barriers on GaN are 2.3 eV for holes and 0.1 for electrons, against a measured 1.2 and 2.8 (Supardan and colleagues, 2019)."], "against_photoemission": "This very pair wasn't compared. In the check's ZrO₂ on GaN, the insulator's conduction edge over the channel's valence edge is 0.32 eV below one group's measured value, and the barrier for holes is 0.75 eV above one group's measured value. This design may miss by another amount.", "percent_of_stacks_with_a_gap": 100.0, "channel_gap_ev": 3.154, "values": {"electron_barrier_ev": 1.583, "hole_barrier_ev": 1.088, "insulator_gap_ev": 5.825, "density_g_cm3": 4.972, "optical_permittivity": 4.02}, "standard_errors_of_sampling": {"electron_barrier_ev": 0.11, "hole_barrier_ev": 0.085, "insulator_gap_ev": 0.079, "density_g_cm3": 0.029, "optical_permittivity": 0.03}, "partly_crystallised_but_counted_with_the_rest": {"stacks": "0 of 10", "cells_of_the_glass": "0 of 6"}, "definitions": "The barrier for holes is the channel's valence edge less the insulator's, and that for electrons is the insulator's conduction edge less the channel's. By our own rule, the glass's valence edge passes over one filled level for every 20 anions, which in oxides usually puts it 0.2 to 0.7 eV under the highest, and with nitrogen can put it further. Its conduction edge passes over up to as many empty levels that are spread over fewer than ten atoms.", "run_times": ["r²SCAN and HSE06 on the channel's crystal in our DFT code (4 atoms): 11 s on 16 vCPUs (Intel Xeon).", "melt, quench and vibrations of the glass with PET-MAD, 6 runs (98 atoms): 1,783 to 4,442 s each on 4 vCPUs (AMD EPYC).", "r²SCAN relaxation of the glass in our DFT code, 6 runs (98 atoms): 86 to 854 s each on 16 vCPUs (AMD EPYC).", "levels of the glass in our DFT code, once with HSE06 and twice with dielectric-dependent PBE0, 6 runs (98 atoms): 192 to 297 s each on 16 vCPUs (AMD EPYC, Intel Xeon).", "melt and quench of the insulator on the channel with PET-MAD, 10 runs (275 atoms): 1,484 to 3,300 s each on 16 vCPUs (AMD EPYC).", "r²SCAN relaxation of the stack in our DFT code, 10 runs (365 atoms): 308 to 702 s each on 16 vCPUs (AMD EPYC, Intel Xeon)."]}